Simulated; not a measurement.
{"formula": "Ni2As2O7", "space_group": "C2/m", "property": "shifts of the vibrations at Γ with pressure", "method": {"name": "harmonic modes at Γ, from force constants by displacements in r²SCAN+U, in cells with 2% less and more volume, with the shape and atoms relaxed, in the same magnetic order", "program": "The DFT code, with our own scripts for the modes and their slopes", "known_error": "We haven't tested a magnet's slopes against measurement, but in 14 insulators without moments, half of 62 measured slopes, all under 10 cm⁻¹ per GPa, were met within 0.4."}, "notes": ["A Grüneisen parameter is −d ln ν/d ln V, and a slope is that times the frequency over the bulk modulus, both at zero pressure and 0 K.", "A line whose frequency is imaginary or zero is given no shift.", "In our tests, two codes' Grüneisen parameters differed by up to 0.15 for lines above 170 cm⁻¹, and mostly by up to 0.4 for those from 90 to 150, and none under 90 was compared. For a line near 90 cm⁻¹ that pressure softens fast, they were −5.9 and −4.4.", "Polar modes are taken at their transverse frequencies.", "The cell's angles change too, so the axes' changes needn't add up to the volume's.", "A negative frequency is an imaginary one.", "Wavevectors q are in the reciprocal axes of the conventional cell. After ≡ comes the shortest equivalent one.", "The remaining notes are on the crystal's structure and ground state.", "A real form can lie above another if it is made at high pressure or temperature. DFT can also misrank two forms, as r²SCAN puts rutile above anatase, and hcp Co above bcc.", "In our tests on oxides of divalent Mn or Ni, the gap in r²SCAN with a U was mostly too narrow, by up to 1.8 eV.", "r²SCAN+U can choose the wrong magnetic order, or give one to a crystal that really has none."], "caution": "Some of these results are doubtful; see the notes after them.", "values": {"highest_mode_slope_cm-1_per_GPa": null, "highest_mode_gruneisen_parameter": null, "least_gruneisen_parameter_of_modes_from_50_cm-1": null, "modes": [{"frequency_cm-1": -90, "symmetry": "Bu", "allowed_in": "infrared", "gruneisen_parameter": null, "slope_cm-1_per_GPa": null, "kinetic_energy_and_motion": "O 89%; bends As₂O₇ groups"}, {"frequency_cm-1": -55, "symmetry": "Au", "allowed_in": "infrared", "gruneisen_parameter": null, "slope_cm-1_per_GPa": null, "kinetic_energy_and_motion": "O 93%; bends As₂O₇ groups"}, {"frequency_cm-1": 152, "symmetry": "Bg", "allowed_in": "Raman", "gruneisen_parameter": null, "slope_cm-1_per_GPa": null, "kinetic_energy_and_motion": "O 44%, As 43%; turns As₂O₇ groups"}, {"frequency_cm-1": 166, "symmetry": "Bg", "allowed_in": "Raman", "gruneisen_parameter": null, "slope_cm-1_per_GPa": null, "kinetic_energy_and_motion": "Ni 98%"}, {"frequency_cm-1": 170, "symmetry": "Bu", "allowed_in": "infrared", "gruneisen_parameter": null, "slope_cm-1_per_GPa": null, "kinetic_energy_and_motion": "Ni 53%, As 36%"}, {"frequency_cm-1": 192, "symmetry": "Bg", "allowed_in": "Raman", "gruneisen_parameter": null, "slope_cm-1_per_GPa": null, "kinetic_energy_and_motion": "Ni 67%, O 33%"}, {"frequency_cm-1": 194, "symmetry": "Ag", "allowed_in": "Raman", "gruneisen_parameter": null, "slope_cm-1_per_GPa": null, "kinetic_energy_and_motion": "Ni 58%, As 28%"}, {"frequency_cm-1": 206, "symmetry": "Au", "allowed_in": "infrared", "gruneisen_parameter": null, "slope_cm-1_per_GPa": null, "kinetic_energy_and_motion": "O 93%; bends As₂O₇ groups"}, {"frequency_cm-1": 229, "symmetry": "Bu", "allowed_in": "infrared", "gruneisen_parameter": null, "slope_cm-1_per_GPa": null, "kinetic_energy_and_motion": "Ni 48%, O 48%"}, {"frequency_cm-1": 260, "symmetry": "Ag", "allowed_in": "Raman", "gruneisen_parameter": null, "slope_cm-1_per_GPa": null, "kinetic_energy_and_motion": "O 38%, Ni 35%, As 27%; turns As₂O₇ groups"}, {"frequency_cm-1": 264, "symmetry": "Au", "allowed_in": "infrared", "gruneisen_parameter": null, "slope_cm-1_per_GPa": null, "kinetic_energy_and_motion": "Ni 51%, As 30%, O 19%; stretches Ni–O"}, {"frequency_cm-1": 295, "symmetry": "Bu", "allowed_in": "infrared", "gruneisen_parameter": null, "slope_cm-1_per_GPa": null, "kinetic_energy_and_motion": "O 88%; bends As₂O₇ groups"}, {"frequency_cm-1": 322, "symmetry": "Bu", "allowed_in": "infrared", "gruneisen_parameter": null, "slope_cm-1_per_GPa": null, "kinetic_energy_and_motion": "O 43%, As 34%, Ni 23%; bends As₂O₇ groups"}, {"frequency_cm-1": 324, "symmetry": "Bg", "allowed_in": "Raman", "gruneisen_parameter": null, "slope_cm-1_per_GPa": null, "kinetic_energy_and_motion": "O 52%, As 31%, Ni 17%; turns As₂O₇ groups"}, {"frequency_cm-1": 326, "symmetry": "Ag", "allowed_in": "Raman", "gruneisen_parameter": null, "slope_cm-1_per_GPa": null, "kinetic_energy_and_motion": "As 53%, O 46%"}, {"frequency_cm-1": 342, "symmetry": "Ag", "allowed_in": "Raman", "gruneisen_parameter": null, "slope_cm-1_per_GPa": null, "kinetic_energy_and_motion": "O 74%, As 22%; bends As₂O₇ groups"}, {"frequency_cm-1": 368, "symmetry": "Bg", "allowed_in": "Raman", "gruneisen_parameter": null, "slope_cm-1_per_GPa": null, "kinetic_energy_and_motion": "O 94%; bends As₂O₇ groups"}, {"frequency_cm-1": 369, "symmetry": "Ag", "allowed_in": "Raman", "gruneisen_parameter": null, "slope_cm-1_per_GPa": null, "kinetic_energy_and_motion": "O 77%, As 22%; bends As₂O₇ groups"}, {"frequency_cm-1": 398, "symmetry": "Au", "allowed_in": "infrared", "gruneisen_parameter": null, "slope_cm-1_per_GPa": null, "kinetic_energy_and_motion": "O 91%; bends As₂O₇ groups"}, {"frequency_cm-1": 430, "symmetry": "Bu", "allowed_in": "infrared", "gruneisen_parameter": null, "slope_cm-1_per_GPa": null, "kinetic_energy_and_motion": "O 90%; bends As₂O₇ groups"}, {"frequency_cm-1": 457, "symmetry": "Bg", "allowed_in": "Raman", "gruneisen_parameter": null, "slope_cm-1_per_GPa": null, "kinetic_energy_and_motion": "O 93%; bends As₂O₇ groups"}, {"frequency_cm-1": 505, "symmetry": "Ag", "allowed_in": "Raman", "gruneisen_parameter": null, "slope_cm-1_per_GPa": null, "kinetic_energy_and_motion": "O 70%, As 30%; bends As₂O₇ groups"}, {"frequency_cm-1": 506, "symmetry": "Au", "allowed_in": "infrared", "gruneisen_parameter": null, "slope_cm-1_per_GPa": null, "kinetic_energy_and_motion": "O 95%; bends As₂O₇ groups"}, {"frequency_cm-1": 786, "symmetry": "Bu", "allowed_in": "infrared", "gruneisen_parameter": null, "slope_cm-1_per_GPa": null, "kinetic_energy_and_motion": "O 96%; stretches As–O"}, {"frequency_cm-1": 796, "symmetry": "Bu", "allowed_in": "infrared", "gruneisen_parameter": null, "slope_cm-1_per_GPa": null, "kinetic_energy_and_motion": "O 79%, As 21%; stretches As–O antisymmetrically"}, {"frequency_cm-1": 819, "symmetry": "Au", "allowed_in": "infrared", "gruneisen_parameter": null, "slope_cm-1_per_GPa": null, "kinetic_energy_and_motion": "O 80%, As 20%; stretches As–O antisymmetrically"}, {"frequency_cm-1": 833, "symmetry": "Ag", "allowed_in": "Raman", "gruneisen_parameter": null, "slope_cm-1_per_GPa": null, "kinetic_energy_and_motion": "O 90%; stretches As–O"}, {"frequency_cm-1": 858, "symmetry": "Ag", "allowed_in": "Raman", "gruneisen_parameter": null, "slope_cm-1_per_GPa": null, "kinetic_energy_and_motion": "O 91%; stretches As–O"}, {"frequency_cm-1": 867, "symmetry": "Bg", "allowed_in": "Raman", "gruneisen_parameter": null, "slope_cm-1_per_GPa": null, "kinetic_energy_and_motion": "O 82%, As 18%; stretches As–O antisymmetrically"}, {"frequency_cm-1": 1028, "symmetry": "Bu", "allowed_in": "infrared", "gruneisen_parameter": null, "slope_cm-1_per_GPa": null, "kinetic_energy_and_motion": "O 96%; stretches As–O antisymmetrically"}], "bulk_modulus_GPa": 131, "percent_change_of_axes_for_1_percent_of_volume": {"a": 0.41, "b": 0.41, "c": 0.24}}, "structure": {"cell": {"a": 6.466, "b": 8.506, "c": 4.752, "beta": 101.93}, "sites": [["Ni", "4g", 0, 0.3123, 0], ["As", "4i", 0.2381, 0, 0.4014], ["O", "2c", 0, 0, 0.5], ["O", "4i", 0.402, 0, 0.7286], ["O", "8j", 0.2385, 0.1668, 0.2131]], "relaxed_in": "r²SCAN+U (U = 2.4 eV on Ni)", "starting_structure": "a calculated one from the Materials Project"}, "ground_state": {"method": "r²SCAN+U", "program": "dft", "energy_above_hull_meV_per_atom": 34, "magnetic_order": "antiferromagnetic"}, "notes_on_the_results": {"notes": ["An imaginary frequency means that in r²SCAN+U the crystal would distort along that vibration. Moving the atoms along the vibration at 90i cm⁻¹ would lower the space group to Cm.", "No shift counts as a value, since the structure is unstable as calculated.", "Its harmonic spectrum, by frozen waves, has a mode of 96i cm⁻¹ at q = (1, 0, 1/2) ≡ (0, 1, 1/2), so the crystal may distort at 0 K, and all of this is for the undistorted structure.", "The remaining notes are on the crystal's structure and ground state.", "Another structure of this formula, a measured one (COD 2104873) in space group P1, lies 9 meV per atom below the crystal."]}, "run_times": {"this_property": ["r²SCAN+U relaxation in a fixed cell, 7 runs (22 atoms, 144 k-points, spin-polarised): from 19 s (2 steps) to 37 s (6 steps) on 16 vCPUs (AMD EPYC), summing to 3.5 min.", "r²SCAN+U finite-difference Γ-point phonons with their ground state, 3 runs (22 atoms, 45 k-points, spin-polarised): 3.8 to 4.7 min each on 16 vCPUs (AMD EPYC), summing to 13 min.", "Together these used 4.4 vCPU-hours."]}}